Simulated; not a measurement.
{"formula": "Ti4MoRh3", "space_group": "I4/mmm", "property": "optical response and colour of a metal", "method": {"name": "r²SCAN", "program": "dft", "known_error": "In our tests on 21 metals, its reflectance near 633 nm missed the measured one by 4 percentage points in the median, but by 19 to 28 in copper, TiN and AuAl₂, and in an earlier test by 38 in VN."}, "notes": ["The spectrum is that of independent particles, without local fields or spin–orbit coupling. The free electrons' damping isn't calculated, but taken as 0.1 eV. The transitions between bands are smeared by 0.1 eV, and their lifetimes, which would smooth peaks and dips, are left out.", "A reflectance is a flat surface's at normal incidence, and the colour is that of its mirror reflection in daylight. They and ε are means over polarisations. The film is free-standing and has that mean ε, and the sunlight is AM1.5G. The sphere is far smaller than the wavelength, and a value for a range is a mean over photon energy.", "The lowest plasmon is taken as the first energy at which ε₁ rises through zero with an ε₂ under 2, or under 5 if that zero is sharp. The strongest peak of energy loss can lie far higher. Over 8 eV ε₁ often grazes zero, so the plasmon can be many eV wide, and another zero could have counted. Its energy hasn't been tested against measurement."], "values": {"unscreened_plasma_energy_of_free_electrons_eV": 3.86, "least_unscreened_plasma_energy_over_polarisations_eV": 3.24, "polarisation_of_plasmon_and_onset": "across c", "lowest_plasmon_eV": 10.71, "interband_onset_eV": null, "reflectance_percent": {"450 nm": 58, "550 nm": 60, "633 nm": 58, "650 nm": 58}, "permittivity_at_633_nm": {"ε1": 9.2, "ε2": 32}, "interband_ε2": {"0.5 eV": 62, "0.75 eV": 36, "1 eV": 34, "1.25 eV": 36, "1.5 eV": 32, "2 eV": 32, "3 eV": 22, "5 eV": 12}, "colour_CIELAB": {"L*": 82, "a*": -3, "b*": 1, "C*": 3}, "sunlight_absorbed_by_an_opaque_piece_percent": 40, "daylight_through_a_10_nm_film_percent": 12, "width_of_hyperbolic_range_eV": 0.0, "absorption_of_a_small_sphere_in_water_um2_per_um3": {"400 to 700 nm": 9.1, "700 to 1350 nm": 3.7}, "mean_interband_ε2_from_800_to_2500_nm": 38}, "structure": {"cell": {"a": 4.394, "c": 12.301}, "sites": [["Ti", "8g", 0, 0.5, 0.1239], ["Mo", "2a", 0, 0, 0], ["Rh", "2b", 0, 0, 0.5], ["Rh", "4e", 0, 0, 0.2526]], "relaxed_in": "r²SCAN", "starting_structure": "a guess, made by putting other elements into another crystal's structure, and relaxing or resizing it with learned potentials"}, "ground_state": {"method": "r²SCAN", "program": "dft", "energy_above_hull_meV_per_atom": 0, "magnetic_order": "none"}, "notes_on_the_results": {"notes": ["The free electrons' plasma energy is 3.86 eV (4.1 across c and 3.2 along c). The plasmon is given for light polarised across c, where the crystal conducts best. That polarisation's ε₁ first rises through zero at 0.84 eV, but with an ε₂ of 33 that is too damped to count as a plasmon. The lowest zero that is sharp, or has little loss, is the plasmon at 10.71 eV.", "For light polarised across c, the ε₂ of the transitions between bands is already over 1 at 0.3 eV, the lowest energy that is looked at, so no onset is given. A clear window, in which it stays under 1 just above the plasmon, is looked for only where the plasmon lies under 5 eV.", "The absorption of a small sphere of it in water has no strong, clear peak between 0.5 and 5 eV, but rises to 39 μm² per μm³ by 5 eV. The sphere's plasmon needs ε₁ near −3.5 and a small ε₂.", "From 3.19 eV to 3.36 eV, ε₁ is negative for one polarisation and positive for another. But to count as hyperbolic it has to be larger in size than ε₂ in both, and no such range is 0.05 eV wide. Within that stretch it comes nearest at 3.28 eV, where ε is 0.33 + 21i across c and −1.3 + 21i along c."]}, "run_times": {"this_property": ["r²SCAN single point with independent-particle optics (8 atoms, 512 k-points, 77 empty bands): 13 min on 4 vCPUs (AMD EPYC)."]}}